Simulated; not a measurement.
{"formula": "BiTa7O19", "space_group": "P-6c2", "property": "point defect", "of": {"defect": "W on Ta's site", "site": ["Ta", "2c", "1/3", "2/3", 0]}, "method": {"name": "DD-RSH-CAM supercell at one k-point, with the atoms held where r²SCAN left them after a search in PBEsol, and corrected for its size", "program": "VASP 6.6.1, with our DFT code for the band gap and the permittivities, and pydefect 0.10.1 for the correction", "known_error": "Seventeen donors' levels were 0.19 eV from measured ones on average, but the six deeper than 0.1 eV were 0.4 off and the worst 1.7."}, "notes": ["VASP then ran DD-RSH-CAM on five of the defect's structures and on the perfect cell, with the atoms held. Those are the states that were stable in r²SCAN or might become so, with any other spin that lay lowest in PBEsol but that neither of the two could hold, and the hybrid hasn't tested any other charge. The valence-band top is the perfect cell's highest level, moved by r²SCAN's step from its k-point to the true top, and the gap of 5.2 eV is DD-RSH-CAM's by our DFT code. These values leave out spin–orbit coupling, which narrows the ground state's gap by 0.31 eV. DD-RSH-CAM's share of exact exchange falls from 100% at short range to 18% at long range, which is the inverse of the crystal's electronic permittivity, and is half way between at 0.4 Å. Where a band edge is made of d levels whose shell isn't full, DD-RSH-CAM's gap can be far too wide: by 1 to 3 eV in the monoxides from MnO to NiO (Liu et al., 2020, J. Phys.: Condens. Matter 32, 015502). In our tests it is 0.7 eV too wide in TiO₂, whose shell is empty, and in LiCoO₂, whose cobalt has no moment, it is 6.5 eV where HSE06 gives 4.2.", "Where W has a partly filled d or f shell, its levels are less sure, since its structures and spins come from semilocal functionals, and a hybrid too can misplace such a shell.", "Each charge's spin was chosen at a k-point that splits degenerate levels, and in PBEsol unless another came close there, so a higher one may be the true one. Only the nearest neighbours are listed, so longer bonds may be left out.", "Spin–orbit coupling is left out, though it is strong in the 5d shell of W, so any level or spin that involves that shell is less sure.", "The remaining notes are on the crystal's structure and ground state.", "With spin–orbit coupling a gap in r²SCAN is usually too narrow, so it needn't be nearer the real one than the gap without."], "caution": "Some of these results are doubtful; see the notes after them.", "structure": {"cell": {"a": 6.226, "c": 20.055}, "sites": [["Bi", "2a", 0, 0, 0], ["Ta", "2c", "1/3", "2/3", 0], ["Ta", "12l", 0.0266, 0.3341, 0.1564], ["O", "4g", 0, 0, 0.134], ["O", "4h", "1/3", "2/3", 0.1669], ["O", "6k", 0.0437, 0.2922, 0.25], ["O", "12l", 0.0991, 0.3832, 0.0571], ["O", "12l", 0.4209, 0.0875, 0.6537]], "relaxed_in": "r²SCAN", "starting_structure": "a measured one from the Crystallography Open Database"}, "values": {"host_band_gap_eV": 5.24, "stable_charges": [1, 0, -1, -2], "transition_levels": [{"charges": "+1/0", "above_valence_band_eV": 3.59, "below_conduction_band_eV": 1.65}, {"charges": "0/-1", "above_valence_band_eV": 4.02, "below_conduction_band_eV": 1.22}, {"charges": "-1/-2", "above_valence_band_eV": 4.52, "below_conduction_band_eV": 0.72}]}, "ground_state": {"method": "r²SCAN", "program": "our DFT code", "energy_above_hull_meV_per_atom": 0, "magnetic_order": "none"}, "notes_on_the_results": {"notes": ["Charges from +1 to −3 were calculated, in a supercell of 162 atoms whose images lie 10.8 Å apart. There, at one mean-value k-point, away from Γ, VASP relaxed 22 defect structures with PBEsol, and then, with r²SCAN, the best at each charge that the defect held. A relaxation stops, often at its first step in the second functional, once it is predicted to gain under 4 meV more in the first or 8 meV in the second, and that gain is counted. One that runs out of steps may have up to 50 meV left. The size correction (after Kumagai and Oba) uses a static permittivity of 40 to 75 by axis. Of two sites it is on the one that is lowest at a charge of +1, by 0.15 eV in PBEsol. Its other charges were started only there, and on another site its levels may differ.", "As the Fermi level rises through the gap, the defect's charge goes from +1 to 0, then −1, then −2. (+1/0) lies 3.59 eV above the valence-band top and 1.65 eV below the conduction-band bottom. (0/−1) lies 4.02 eV above the valence-band top and 1.22 eV below the conduction-band bottom. (−1/−2) lies 4.52 eV above the valence-band top and 0.72 eV below the conduction-band bottom.", "Counting from the valence-band top, the study from r²SCAN's energies, in HSE06's gap of 4.4 eV, has (+1/0) at 3.38 eV; (0/−1) at 3.71 eV; (−1/−2) at 3.99 eV. That puts (+1/0) 1.04 eV, (0/−1) 0.71 eV and (−1/−2) 0.43 eV below HSE06's conduction-band bottom.", "At a charge of +1, it has 6 O at 1.93 Å, where Ta had 6 O at 1.99 Å. At a charge of 0, with one unpaired electron and 88% of the atoms' spin on one W, it has 6 O at 1.98 Å, where Ta had 6 O at 1.99 Å. At a charge of −1, with two unpaired electrons and 85% of the atoms' spin on one W, it has 6 O at 1.97 to 2.05 Å, where Ta had 6 O at 1.99 Å. At a charge of −2, with three unpaired electrons and 79% of the atoms' spin on one W, it has 6 O at 2.06 Å, where Ta had 6 O at 1.99 Å.", "At a charge of −2, DD-RSH-CAM leaves a force of 1.0 eV/Å, net of any in the perfect cell, on an atom, so that state might gain up to some tenths of an eV by relaxing.", "These further numbers aren't settled. A state at a charge of −3 isn't counted, since a carrier is held only weakly or loosely, and a distortion that wasn't calculated might trap it. If it is counted, then by DD-RSH-CAM's own states, at +1, 0, −1, −2 and −3, the uncounted state at a charge of −3 misses being stable by 0.15 eV. The energy of so spread an electron depends on the cell. At its one k-point, the perfect crystal's lowest empty level lies 0.06 eV above the conduction-band bottom, and the electron gains up to 0.26 eV by exchange with itself.", "The remaining notes are on the crystal's structure and ground state.", "The ground state's band edges weren't searched for again with spin–orbit coupling, so its gap with that may be too wide.", "Without spin–orbit coupling, a wide gap in r²SCAN of an oxide of Bi is typically within about 10% of the measured edge of absorption."]}, "run_times": {"this_property": ["Our DFT code, r²SCAN DFPT permittivity and Born charges with their ground state (54 atoms, 32 k-points, further k-points of its own for the field's response): 81 s on 16 vCPUs (AMD EPYC).", "Our DFT code, RPA@r²SCAN dielectric matrix at one q-point with its ground state (54 atoms, 4 k-points, 2,809 empty bands, 100 eV screening cutoff): 5.5 min on 16 vCPUs (AMD EPYC).", "Our DFT code, DD-RSH-CAM single point (54 atoms, 9 k-points): 3.9 min on 16 vCPUs (AMD EPYC).", "Our DFT code, DD-RSH-CAM's screened stand-in single point with band energies (54 atoms, 9 k-points, bands at 1 k-point): 4.1 min on 16 vCPUs (AMD EPYC).", "Our DFT code, r²SCAN single point (54 atoms, 32 k-points): 49 s on 4 vCPUs (AMD EPYC).", "Our DFT code, HSE06 single point with band energies (54 atoms, 9 k-points, bands at 1 k-point): 3.2 min on 16 vCPUs (AMD EPYC).", "Our DFT code, r²SCAN single point with band energies (54 atoms, 50 k-points, bands at 4 k-points): 45 s on 4 vCPUs (Intel Xeon 6975P-C).", "Our DFT code, r²SCAN DFPT Γ-point phonons, permittivity and Born charges with their ground state (54 atoms, 32 k-points, further k-points of its own for the field's response): 8.1 min on 16 vCPUs (AMD EPYC).", "pydefect, finite-size charge corrections, 29 runs: 2 to 5 s each on 4 vCPUs, summing to 80 s.", "Its runs, timed or not, include those on the perfect crystal, and the semilocal search for the defect's structures."]}}